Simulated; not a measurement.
{"formula": "Sc2Fe3Si5", "space_group": "P4/mnc", "property": "altermagnetism and spin splitting", "method": {"name": "r²SCAN", "program": "The DFT code and BoltzTraP2 26.3.1", "known_error": "Its classing of a given order agreed with a second analysis for all 137 antiferromagnets in our tests, and r²SCAN overstated the largest splitting by 40% in the one metal that we set against photoemission (Yang et al., arXiv:2405.12575)."}, "notes": ["Those differ slightly, which adds to the error of any difference between the runs, and can by itself fail a check.", "A mean splitting is over a k-mesh with points where symmetry allows no splitting, which in our tests made it typically 5% too low, and can hide most of a small one."], "caution": "The crystal's structure or ground state is in some doubt; see the notes after the results.", "structure": {"cell": {"a": 10.092, "c": 5.244}, "sites": [["Sc", "8h", 0.069, 0.2367, 0], ["Fe", "4d", 0, 0.5, 0.25], ["Fe", "8h", 0.3564, 0.623, 0], ["Si", "4e", 0, 0, 0.2492], ["Si", "8g", 0.1775, 0.6775, 0.25], ["Si", "8h", 0.1812, 0.4732, 0]], "relaxed_in": "r²SCAN", "starting_structure": "a calculated one from the Materials Project"}, "values": {"is_altermagnet": true, "largest_spin_moment_within_a_sphere_μB": 0.43, "wave_type": "d", "mean_splitting_in_the_top_1_eV_of_filled_states_eV": 0.018, "mean_splitting_in_the_bottom_1_eV_of_empty_states_eV": 0.022, "largest_splitting_in_those_filled_states_eV": 0.233, "largest_spin_polarisation_of_a_current_percent": 6, "is_clearly_below_other_sorts_of_order": false, "best_other_order_less_best_altermagnet_meV_per_magnetic_atom": 0.6}, "ground_state": {"method": "r²SCAN", "program": "dft", "energy_above_hull_meV_per_atom": 0, "magnetic_order": "antiferromagnetic", "kind_of_order_is_decided_in_this_method": false}, "notes_on_the_results": {"notes": ["In the calculated order, spins are opposed in all of the Fe2–Fe2 pairs at 2.70 Å and in none at 3.82 Å. An element's sites are numbered as they come in the structure. The real crystal's pattern can be another.", "It is an altermagnet, of d-wave type. No translation or inversion takes one spin's atoms to the other's, but a fourfold rotation does. So the two spins' bands are split, with a sign that changes across two surfaces through Γ. Of the orders that were searched, the best that isn't an altermagnet lies within 4 meV per magnetic atom of it, which is too close to rank. That compares the best order of each sort on the structure and k-points of the search's rougher runs, and so leaves out what each gains by relaxing. An order that alternates from cell to cell is no altermagnet. For each of the 5 distinct ways to double the cell, the one that is most like this order was also run, with no atom moved from this order's own relaxed structure. The lowest of those, which alternates across the (100) planes, lies within 4 meV per magnetic atom of it, which is too close to rank. The energy that is given for the best other order counts the lowest of the doubled cells too.", "The splittings leave out spin–orbit coupling, and are between each band and the same band of the other spin at its k-point. The largest splitting found in the top 1 eV of the filled states is 0.23 eV, between −0.09 and +0.14 eV from the Fermi level, at a point near k = (0.3, 0.3, 0.31). Bands are paired in order of energy, which understates a splitting where they cross. By BoltzTraP2, at 300 K and with one relaxation time for both spins, a current is polarised by up to 6%, one way along [1 1 0] and the other way along [1 −1 0]. Here k is in the reciprocal axes of the conventional cell.", "The remaining notes are on the crystal's structure and ground state.", "The magnetic order is undecided, since the lowest states are too close to rank with confidence. DFT often gives a metal weak moments that the real one lacks, so this one's may not be real."]}, "run_times": {"this_property": ["BoltzTraP2, band interpolation and Boltzmann transport for one spin (40 atoms, 15 bands, 81 irreducible k-points): 2 s on 16 vCPUs (Intel Xeon).", "r²SCAN single point, 6 runs (spin-polarised): from 2.3 min (40 atoms, 96 k-points) to 14 min (80 atoms, 48 k-points) on 16 vCPUs, summing to 47 min.", "r²SCAN single point (80 atoms, 48 k-points, spin-polarised): 9.5 min on 32 vCPUs (Intel Xeon).", "r²SCAN single point, with its SCF unconverged (80 atoms, 48 k-points, spin-polarised): 38 min on 16 vCPUs (AMD EPYC).", "r²SCAN single point (80 atoms, 48 k-points, spin-polarised): 2.3 h on 32 vCPUs (Intel Xeon).", "r²SCAN single point (80 atoms, 48 k-points, spin-polarised): 5.8 min on 16 vCPUs (AMD EPYC).", "Together these used 102 vCPU-hours."]}}